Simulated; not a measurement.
{"property": "binding energies and charge levels of a defect pair", "host": "zinc-blende InP", "formula": "InP", "space_group": "F-43m", "defect": "O on a site of P next to Si on a site of In", "symbol": "O_P–Si_In", "method": "The defects' values and the gaps are calculated by DFT, and not measured. The main ones are the hybrid HSE06's, with r²SCAN's beside them where those were obtained. The program is the DFT code, a plane-wave PAW code, at 420 eV, with one mean-value k-point in each supercell. In every functional the cell is held at r²SCAN's lattice, and the host's sites and the distances between them are r²SCAN's. At each charge r²SCAN relaxed many starts in the small cell (sites, bonds made or broken, spins and random moves), and the best of those in the main cell. HSE06 then relaxed the best few at the charges that might be stable, with further starts where a carrier might settle on one atom. In the main cell the lowest states' energies add r²SCAN's change from that k-point to a 2×2×2 mesh. Charged cells have Kumagai and Oba's correction (Phys. Rev. B 89, 195205), by our own code, with the static permittivity. Band edges are the perfect crystal's in the same functional, a hybrid's from a coarse mesh plus r²SCAN's change to a fine one, and they aren't shifted to the measured gap. As a check of the size, r²SCAN's lowest structures were relaxed again in the large cell. There is no spin–orbit coupling, dispersion term or vibrational energy. Each run's spin is collinear and fixed. Open shells with no net spin were tried only on dangling bonds in a covalent crystal, or where some moments had turned over by themselves. Holes on separate anions were mostly tried only with parallel spins, so their net spin is undecided.", "known_error": "Against 60 measured levels of pairs, most of them in Si and none a deep one in an oxide, this method's HSE06 missed by 0.09 eV on average and by at most 0.42, so close levels or spins may be in the wrong order, and 14 of the 60 came out metastable or at or beyond a band's edge. Against 18 measured binding energies HSE06 missed by 0.21 eV on average and by at most 0.74, nearly always binding too strongly. Other functionals' values weren't checked against measurements. Levels in wide-gap oxides and nitrides are probably less sure, since they move with the share of exact exchange. The large cell moved about 95% of r²SCAN's levels and bindings by 0.09 eV or less, though it tends to move a layered host's further. Searching 61 defects again, with three times the random moves, found a lower state in HSE06 for 5 of them, by 0.2 to 0.5 eV, and at 7 of 183 stable charges.", "definitions": "The two parts are nearest neighbours of their kinds of site, and an interstitial lies beside its partner or on an atom beside it. A binding energy is the separate parts' energy less the pair's, so it's positive where they attract. At a fixed charge the parts share it in the cheapest way that their counted states allow, which may leave a hole (h⁺) or an electron (e⁻) to the crystal. At a given Fermi level each has its own stable charge, and electrons come and go at that level. A neutral defect is the lowest of its neutral state and its charged ones with their carriers given to the crystal, at the band's edge or self-trapped. Each charge has the lowest sites, shape and spin that were found for it, so a level may join states on unlike sites. Levels are thermodynamic. Stable charges, structures and unlabelled values are HSE06's. A level at or just beyond an edge is of a localised state, and may lie inside the real gap, above all where HSE06's is too narrow. Another functional's values are for the same charges, from its own valence band, and may lie outside its own gap. They're left out where no such state was obtained in it, or its lowest isn't counted. A state isn't counted if a carrier has over 30% of its weight spread on the far half of the atoms, so shallow, hydrogen-like levels are missing, and such a donor or acceptor shows as charged across the gap. Nor is one in which the host breaks down at an extreme charge, by joining its anions with more holes than the parts bring or by further atoms leaving their sites, though most that have a milder charge's shape do count, as do most pairs with v_O at +2. Such states weren't searched in full. A state's energy is its cell's less the perfect cell's, with its electrons exchanged at the valence band's top and no reservoir for its atoms. Its nearest atoms are in Å from its middle. An atom's moment is the spin in its share of the cell, which can be a neighbour's dangling bond's. A small v is a vacancy.", "notes_with_values_in_HSE06_unless_they_name_another_method": [], "band_gap_eV": {"HSE06": 1.35, "r2SCAN": 1.03}, "binding_energies": {"at_fixed_charge": [{"reaction": "O_P(+1) + Si_In(+1) → O_P–Si_In(+2)", "binding_eV": {"HSE06": 0.28, "r2SCAN": 0.05, "r2SCAN_in_the_large_cell": 0.04}}, {"reaction": "O_P(0) + Si_In(+1) + e⁻ → O_P–Si_In(0)", "binding_eV": {"HSE06": 1.18}}], "by_fermi_level_in_HSE06": [{"fermi_level": "the valence band's top", "reaction": "O_P(+1) + Si_In(+1) → O_P–Si_In(+2)", "binding_eV": {"HSE06": 0.28}}, {"fermi_level": "mid-gap", "reaction": "O_P(+1) + Si_In(+1) → O_P–Si_In(+2)", "binding_eV": {"HSE06": 0.28}}, {"fermi_level": "the conduction band's bottom", "reaction": "O_P(0) + Si_In(+1) + e⁻ → O_P–Si_In(0)", "binding_eV": {"HSE06": 1.18}}], "between_neutral_defects_in_HSE06": {"binding_eV": {"HSE06": 1.18}, "with_their_carriers_in_the_crystal": ["Si_In(+1)"]}, "further_apart_in_r2SCAN": {"charge": 2, "about": "Some pairings beyond nearest neighbours, on the nearest pair's kinds of site, each relaxed once at its spin, with no search. A negative energy means that it's bound more strongly.", "pairings": [{"sites_apart_Å": 4.9, "energy_above_the_nearest_pair_eV": {"r2SCAN": 0.19}}]}}, "stable_charges_in_HSE06": [2, 0], "charge_transition_levels": [{"transition": "(+2/0)", "above_valence_band_eV": {"HSE06": 0.79, "r2SCAN": 0.46, "r2SCAN_in_the_large_cell": 0.45}, "below_conduction_band_in_HSE06_eV": 0.56}], "levels_of_metastable_charges_between": [{"transition": "(+2/+1)", "above_valence_band_eV": {"HSE06": 1.03, "r2SCAN": 0.66}, "below_conduction_band_in_HSE06_eV": 0.33}, {"transition": "(+1/0)", "above_valence_band_eV": {"HSE06": 0.56, "r2SCAN": 0.27}, "below_conduction_band_in_HSE06_eV": 0.79}], "parts_alone": {"O_P": {"stable_charges_in_HSE06": [1, 0], "charge_transition_levels": [{"transition": "(+1/0)", "above_valence_band_eV": {"HSE06": 1.14, "r2SCAN": 0.87, "r2SCAN_in_the_large_cell": 0.86}, "below_conduction_band_in_HSE06_eV": 0.21}], "levels_at_or_just_beyond_an_edge_in_HSE06": [{"transition": "(0/-1)", "above_valence_band_eV": {"HSE06": 1.43, "r2SCAN": 1.14, "r2SCAN_in_the_large_cell": 1.12}, "below_conduction_band_in_HSE06_eV": -0.08}]}, "Si_In": {"stable_charges_in_HSE06": [1], "charge_transition_levels": []}}, "states": [{"method": "HSE06, with r²SCAN's change to the finer mesh in its energy", "charge": 2, "stable_for_fermi_levels_eV": [0.0, 0.79], "net_spin_μB": 0, "structure": "One Si lies on a 4-fold site of In, with 1 O at 1.62 Å and 3 P at 2.31 to 2.39 Å. One O lies 0.96 Å from a 4-fold site of P, with 1 Si at 1.62 Å and 1 In at 2.25 Å. Those two atoms are 1.62 Å apart.", "energy_eV": {"HSE06": 5155.033}, "of_which_Kumagai_Oba_correction_eV": 0.225, "nearest_atoms": ["Si 0.35 0.52 -0.52", "O -0.35 -0.52 0.52", "In 0.34 -2.03 2.03", "P 1.65 2.03 0.66", "P 1.65 -0.65 -2.03", "P -1.02 1.90 -1.90"]}, {"method": "HSE06, with r²SCAN's change to the finer mesh in its energy", "charge": 1, "stable_for_fermi_levels_eV": null, "net_spin_μB": 1, "structure": "One O lies 0.99 Å from a 4-fold site of P, with 1 Si at 1.62 Å and 1 In at 2.27 Å. One Si lies on a 4-fold site of In, with 1 O at 1.62 Å and 3 P at 2.31 to 2.38 Å. Those two atoms are 1.62 Å apart. Its largest moments, in μB, are 0.22 on In and 0.21 on In.", "energy_eV": {"HSE06": 5156.059}, "of_which_Kumagai_Oba_correction_eV": 0.03}, {"method": "HSE06, with r²SCAN's change to the finer mesh in its energy", "charge": 0, "stable_for_fermi_levels_eV": [0.79, 1.35], "net_spin_μB": 0, "structure": "One Si lies 0.31 Å from a 4-fold site of In, with 1 O at 1.61 Å and 3 P at 2.29 to 2.40 Å. One O lies between the sites, with 1 Si at 1.61 Å and 1 In at 2.23 Å. A 4-fold site of P is empty, 2.57 Å from the Si and 1.20 Å from the O. Those two atoms are 1.61 Å apart. Of the host's other atoms, these have drawn together: In–In from 4.18 to 3.09 Å.", "energy_eV": {"HSE06": 5156.618}, "of_which_Kumagai_Oba_correction_eV": 0, "nearest_atoms": ["Si 0.78 0.80 -0.80", "O 0.17 -0.25 0.25", "In -2.47 0.50 1.68", "In -2.47 -1.68 -0.50", "In 0.62 -1.80 1.80", "P 2.00 2.32 0.40", "P 2.00 -0.40 -2.32", "P -0.71 2.13 -2.14"]}, {"method": "HSE06, with r²SCAN's change to the finer mesh in its energy", "charge": -1, "stable_for_fermi_levels_eV": null, "net_spin_μB": 1, "structure": "One Si lies on a 4-fold site of In, with 1 O at 1.59 Å and 3 P at 2.30 to 2.33 Å. One O lies between the sites, with 1 Si at 1.59 Å and 3 In at 2.36 to 3.00 Å. A 4-fold site of P is empty, 2.73 Å from the Si and 1.17 Å from the O. Those two atoms are 1.59 Å apart. Of the host's other atoms, these have drawn together: In–In from 4.18 to 3.19 Å and In–In from 4.18 to 3.07 Å. Its largest moments, in μB, are 0.23 on In and 0.14 on In.", "energy_eV": {"HSE06": 5158.426}, "of_which_Kumagai_Oba_correction_eV": 0.136}], "search": {"charges_tried": [-2, -1, 0, 1, 2, 3, 4], "r2SCAN_relaxations_in_the_small_cell": 337, "r2SCAN_relaxations_in_the_main_cell": 44, "HSE06_relaxations": 10}, "host_crystal": {"lattice": "relaxed in r²SCAN", "primitive_cell_Å": ["2.9536 -2.9536 0.0000", "-2.9536 0.0000 -2.9536", "2.9536 2.9536 0.0000"], "atoms_Å": ["In 0.0000 0.0000 0.0000", "P 1.4768 -1.4768 -1.4768"], "static_permittivity_in_r2SCAN_xx_yy_zz": [12.7, 12.7, 12.7], "supercells": {"small": {"atoms": 64, "nearest_image_Å": 11.8}, "main": {"atoms": 216, "nearest_image_Å": 17.7, "matrix": [[-3, -6, -3], [-3, 0, 3], [-3, 0, -3]], "k_point": [0.23, -0.23, -0.25]}, "large": {"atoms": 512, "nearest_image_Å": 23.6}}}, "run_times": ["search of many r²SCAN relaxations, four at a time, in the small cell, 11 runs (64 atoms): 1,040 to 2,534 s each on 16 vCPUs (AMD EPYC, Intel Xeon).", "r²SCAN relaxation, in the main cell, 46 runs: 4 to 15 s each on one H100.", "HSE06 band edges, in the primitive cell (2 atoms): 10 s on 32 vCPUs (AMD EPYC).", "r²SCAN band edges, in the primitive cell, 2 runs (2 atoms): 5 to 24 s each on 32 vCPUs (AMD EPYC).", "HSE06 relaxation, in the main cell, 11 runs: 12 to 67 s each on one H100.", "r²SCAN single point, in the main cell on 2×2×2 k-points, 16 runs: 8 to 15 s each on one H100.", "r²SCAN single point, in the main cell, 4 runs: 4 to 7 s each on one H100.", "r²SCAN relaxation, in the large cell, 3 runs: 12 to 22 s each on one H100."]}